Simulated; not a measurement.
{"title": "an adsorbed NbOF₂ taking F from the terrace, and leaving as NbOF₃, on Nb(110) with 4 F on the cell's terrace", "sort": "a metal adatom's uptake of a ligand, and its desorption", "process": "chemical etching, by neutral molecules or atoms in a vacuum, with no ions, light or solvent", "equation": "*NbOF₂ + *F → NbOF₃(g)", "notation": "A star marks an atom or group that is bound to the metal, and (g) one molecule in the gas. The adatom is written with every ligand that touches it, whether or not that also touches the terrace.", "surface": "Nb(110), with one Nb adatom as *NbOF₂, and 4 further F on the terrace in each cell (3.3 per nm²). A learned potential relaxed 240 arrangements, and DFT 3 of the lowest that have just those ligands on the adatom, a further F near it and a whole terrace. The lowest that kept those ligands and the terrace in DFT began the search for paths. But the energies count from a form that r²SCAN+rVV10 puts about 0.19 eV lower. It came from a later check, which compared the minima that DFT had already met with any new ones that a learned potential proposed and DFT relaxed, with the further F at any distance. Another may be lower still.", "series": [{"series": "A metal's adatom takes a ligand from the terrace and desorbs (the element that it takes: F; the atoms of that element that it already has: 2; its other ligands, which are O atoms: 1; the atoms of that element on the cell's terrace: 4)", "what_changes": "the metal and its face", "here": "Nb on Nb(110)"}, {"series": "A metal's adatom takes a ligand from the terrace and desorbs (the metal and its face: Nb on Nb(110); the atoms of that element that it already has: 2; its other ligands, which are O atoms: 1; the atoms of that element on the cell's terrace: 4)", "what_changes": "the element that it takes", "here": "F"}, {"series": "A metal's adatom takes a ligand from the terrace and desorbs (the metal and its face: Nb on Nb(110); the element that it takes: F; its other ligands, which are O atoms: 1; the atoms of that element on the cell's terrace: 4)", "what_changes": "the atoms of that element that it already has", "here": 2}, {"series": "A metal's adatom takes a ligand from the terrace and desorbs (the metal and its face: Nb on Nb(110); the element that it takes: F; the atoms of that element that it already has: 2; the atoms of that element on the cell's terrace: 4)", "what_changes": "its other ligands, which are O atoms", "here": 1}, {"series": "A metal's adatom takes a ligand from the terrace and desorbs (the metal and its face: Nb on Nb(110); the element that it takes: F; the atoms of that element that it already has: 2; its other ligands, which are O atoms: 1)", "what_changes": "the atoms of that element on the cell's terrace", "here": 4}], "method": {"slab": "The slab was cut from the bulk crystal, with 4 atomic layers. The lowest 2 are held at the bulk's places. For this record DFT relaxed all but the 32 held atoms of the slab's 72 (Nb₆₅OF₆), in a periodic cell of 11.41 by 11.41 Å at 109° (1.23 nm²) that is 22.5 Å high.", "dft": "Plane-wave PAW DFT, with a cutoff of 570 eV (around which the plane waves fade out), a 3×3 mesh of k-points centred on Γ, Gaussian smearing of 0.2 eV and a dipole correction. Each gas is one molecule in a box, at the same cutoff. Structures were converged on r²SCAN+rVV10's own forces, to 0.03 eV/Å unless a doubt says otherwise, by our optimiser, in which a learned potential only chooses the next point. Each energy is then a single point with a search for lower electronic states, magnetic ones included. The values in rev-vdW-DF2 and RPBE are such single points on r²SCAN+rVV10's structures, and not those methods' own minima or saddles. RPBE has no dispersion term, so can put a state that dispersion binds, as it does a large adsorbed molecule, far too high.", "search": "Paths were searched with the potential PET-MAD (PET-MAD-S 1.6, learned from r²SCAN without spin), with D3(BJ) added. From 4 choices of reacting atoms it relaxed 382 poses with the bonds half made, tried to climb from 10 of them to saddles, and drove the bonds from 40 other starts, and found 49 paths, repeats included. The choices were of these sorts: with F pulled along the terrace; with F pulled off the terrace. 5 of the lowest paths were then tried in DFT. Each saddle has a negative curvature in DFT, and was followed down on both sides. A lower path, or another reaction altogether, may exist. Beside those counts, a second search from 47 new starts, with another learned potential, offered DFT two further paths. A further search with the first potential set a terrace's F down all around the group, and pulled it in from 8 places where it came to rest. That gave no path, or none that looked clearly better, for DFT to follow. The path from those searches leaves out a move of over 1 Å on the terrace. So a learned potential tried 263 hops, turns and uptakes, in search of a whole route, with any minima that the terrace's symmetry or an exchange of like atoms relates taken as one. DFT sized 1 route, by a few steps of relaxation at new minima, and across the proposed modes of new saddles. The record gives the best that DFT then followed, with each saddle converged and followed down on both sides. Not every saddle's vibrations were calculated, and at those without, only a few directions were tested for a second negative curvature.", "zero_point_terms": "They are harmonic, from the vibrations of 8 atoms at and around the reacting bonds, with all the others held.", "warnings": "The optimiser's points go through the program's interface for dynamics, which can warn of a trajectory's energy whenever the search jumps to an unrelated structure. A real change of electronic state at a given structure shows against its single point, and is then listed as a doubt."}, "known_errors": ["This sort of step hasn't been checked against measurements. In a related check of 14 measured bonds of H, O, Cl and I atoms to metals, r²SCAN+rVV10 overbound by a mean 12% (28% in the four with a halogen), where RPBE erred by 5%.", "In 25 such steps whose site and path were searched again, from other seeds and harder, the barrier moved by a mean 0.09 eV (16%). It fell by 0.1 to 0.2 eV in four, and rose by 0.1 to 0.5 eV in six. ", "Energies are electronic ones, extrapolated to no smearing, with no zero-point, thermal or entropy terms and no spin–orbit coupling. They hold for this slab and coverage, and the slab's size wasn't varied for this case.", "The adatom stands for one that a step edge, an ion or earlier etching has supplied, and the cost of making it isn't included. Real metals often etch through a thicker reacted layer, or as dimers and trimers, which weren't calculated."], "reacting_bonds": {"mechanism_searched": "The adatom binds one more F, which may also stay bound to the terrace. The path ends at the adsorbed NbOF₃, if that has a minimum, and the desorption is then given only as an energy.", "bonds_to_form": ["Nb65–F69"], "bonds_free_to_break_or_stay": ["Nb51–F69", "Nb52–F69", "Nb63–F69"]}, "outcome": "Three saddles were found on the path. The step's largest rise is from the surface before the step to the products apart. At the path's end the new ligand is on 2 terrace atoms.", "values": [{"quantity": "barrier", "definition": "The energy of saddle 3 less that of the surface before the step. It's the path's largest rise from a minimum to a later saddle.", "eV": {"r²SCAN+rVV10": 0.69, "rev-vdW-DF2": 0.61, "RPBE": 0.74}, "agreement": "The slab's 2 methods with dispersion span 0.08 eV, or 12% of r²SCAN+rVV10's value.", "zero_point_term_to_add_eV": {"r²SCAN+rVV10": -0.01}}, {"quantity": "reverse barrier", "definition": "The energy of saddle 3 less that of the path's end. It's the largest such rise on the way back from the path's end, from a minimum that has the new bond, and before any clearly lower one that lacks it.", "eV": {"r²SCAN+rVV10": 0.04, "rev-vdW-DF2": 0.05, "RPBE": 0.01}, "agreement": "The slab's 2 methods with dispersion span 0.01 eV.", "zero_point_term_to_add_eV": {"r²SCAN+rVV10": -0.01}}, {"quantity": "largest rise", "definition": "Each method's own largest rise from one state to a later one, between the reactants and the products, among the states that it calculated. In r²SCAN+rVV10 it's from the surface before the step to the products apart.", "eV": {"r²SCAN+rVV10": 4.09, "rev-vdW-DF2": 3.37, "RPBE": 2.03}, "agreement": "The slab's 2 methods with dispersion span 0.72 eV, or 18% of r²SCAN+rVV10's value.", "zero_point_term_to_add_eV": {"r²SCAN+rVV10": 0.0}}, {"quantity": "reaction energy", "definition": "The energy of the products apart less that of the surface before the step. It's negative where the step releases energy. The surface after is the lowest of 3 relaxed forms.", "eV": {"r²SCAN+rVV10": 4.09, "rev-vdW-DF2": 3.37, "RPBE": 2.03}, "agreement": "The slab's 2 methods with dispersion agree on the sign, and span 0.72 eV, or 18% of r²SCAN+rVV10's value. RPBE, without dispersion, has the same sign as r²SCAN+rVV10.", "zero_point_term_to_add_eV": {"r²SCAN+rVV10": 0.0}}, {"quantity": "reaction energy before anything leaves", "definition": "The energy of the path's end less that of the surface before the step. The path's end may not be the adsorbed product's lowest form.", "eV": {"r²SCAN+rVV10": 0.65, "rev-vdW-DF2": 0.56, "RPBE": 0.73}, "agreement": "The slab's 2 methods with dispersion agree on the sign, and span 0.09 eV, or 14% of r²SCAN+rVV10's value. RPBE, without dispersion, has the same sign as r²SCAN+rVV10.", "zero_point_term_to_add_eV": {"r²SCAN+rVV10": 0.0}}, {"quantity": "desorption energy of what leaves", "definition": "The energy of the products apart less that of the path's end. It includes the surface's relaxation afterwards, and no barrier to it was searched for. The path's end may not be the adsorbed product's lowest form.", "eV": {"r²SCAN+rVV10": 3.44, "rev-vdW-DF2": 2.81, "RPBE": 1.3}, "agreement": "The slab's 2 methods with dispersion agree on the sign, and span 0.63 eV, or 18% of r²SCAN+rVV10's value. RPBE, without dispersion, has the same sign as r²SCAN+rVV10.", "zero_point_term_to_add_eV": {"r²SCAN+rVV10": 0.0}}, {"quantity": "reaction energy to the lowest adsorbed product found", "definition": "The energy of the lowest adsorbed product found, less that of the surface before the step. It came from a later check, which compared the minima that DFT had already met with any new ones that a learned potential proposed and DFT relaxed. No path to it is given. In it the adatom is on 3 terrace atoms, and has F at 1.90 Å (clear of the terrace), O at 2.07 Å (on 3 terrace atoms), F at 2.10 Å (on 2 terrace atoms) and F at 2.13 Å (on 2 terrace atoms).", "eV": {"r²SCAN+rVV10": 0.28, "rev-vdW-DF2": 0.23}}, {"quantity": "desorption energy from the lowest adsorbed product found", "definition": "The energy of the products apart less that of this adsorbed product. No barrier to it was searched for.", "eV": {"r²SCAN+rVV10": 3.81, "rev-vdW-DF2": 3.14, "RPBE": 1.62}, "agreement": "The slab's 2 methods with dispersion agree on the sign, and span 0.67 eV, or 18% of r²SCAN+rVV10's value. RPBE, without dispersion, has the same sign as r²SCAN+rVV10."}], "rate_constants": {"about": "log₁₀ of rates in s⁻¹ over one saddle at one site, by harmonic transition-state theory. Each takes its method's energies, and r²SCAN+rVV10's quantum vibrations of the atoms that the zero-point terms cover, with those under 50 cm⁻¹ raised to that. The spread is that of the methods with dispersion. It isn't the whole error, since tunnelling, other paths, anharmonic motion and the other atoms' entropy are left out. None is given where a barrier is too low for the theory, or from a molecule that the method binds by under 3kT. They haven't been checked against measurements, and aren't rates of growth or etching.", "tables": [{"of": "From the surface before the step over saddle 3. The products lie above this saddle, so the whole step can be far slower.", "rates": [{"celsius": 25, "log10_per_second": {"r²SCAN+rVV10": 1.0, "rev-vdW-DF2": 2.4, "RPBE": 0.1}, "spread_in_decades": 1.4}, {"celsius": 250, "log10_per_second": {"r²SCAN+rVV10": 6.0, "rev-vdW-DF2": 6.8, "RPBE": 5.5}, "spread_in_decades": 0.8}, {"celsius": 600, "log10_per_second": {"r²SCAN+rVV10": 8.7, "rev-vdW-DF2": 9.1, "RPBE": 8.4}, "spread_in_decades": 0.4}]}, {"of": "Backwards from the path's end over saddle 3.", "rates": [{"celsius": 25, "log10_per_second": {"r²SCAN+rVV10": null, "rev-vdW-DF2": 11.9, "RPBE": null}}]}]}, "notes": ["In the surface after the step the other adsorbed F atoms are in the lowest arrangement that was relaxed for this record, so the energies to the gas include their rearranging.", "rev-vdW-DF2's values are less sure, since the program warned of the surface before the step, saddle 1, saddle 2 and intermediate 2 (density in vacuum).", "RPBE's values are less sure, since the program warned of the surface before the step, saddle 2 and intermediate 2 (density in vacuum)."], "states": {"about": "All of these are r²SCAN+rVV10's, unless a key names another method. An atom's number is its place in the cell, and a bonded neighbour is any atom within about 1.3 times the sum of the covalent radii, which at a saddle can be a mere contact. Energies count from the surface before the step, with any arriving gas far away. An imaginary wavenumber is from DFT's curvature along a direction that the optimiser's model gave, so its size is a lower limit. Where a molecule has no bound empty level, its LUMO is a state of its box. A d band's centre is taken from 10 eV below the Fermi level to 5 eV above. The dipole is the whole cell's, and is positive where its positive end is on top.", "in_order": [{"state": "the surface before the step", "is": "a minimum", "energy_eV": 0.0, "lengths_Å": {"Nb65–F69": 6.02, "Nb51–F69": 4.67, "Nb52–F69": 3.97, "Nb63–F69": 2.25}, "bonded_neighbours_Å": {"Nb51": "10 Nb at 2.73 to 3.44", "Nb52": "O66 2.19, 11 Nb at 2.74 to 3.53", "Nb63": "F69 2.25, F72 2.27, 10 Nb at 2.78 to 3.36", "Nb65": "F67 1.88, F68 2.00, O66 1.89, Nb53 2.60, Nb49 3.14, Nb56 3.15, Nb52 3.24", "F69": "Nb59 2.19, Nb64 2.24, Nb63 2.25"}, "bader_charges_e": {"Nb51": -0.13, "Nb52": 0.28, "Nb63": 0.36, "Nb65": 1.65, "F69": -0.78}, "work_function_eV": 4.58, "d_band_centres_from_the_fermi_level_eV": {"Nb51": 0.78, "Nb52": 0.65, "Nb63": 0.74, "Nb65": 0.33}, "dipole_e_Å": 0.09}, {"state": "the path's start", "is": "a minimum", "energy_eV": 0.0, "lengths_Å": {"Nb65–F69": 6.02, "Nb51–F69": 4.67, "Nb52–F69": 3.97, "Nb63–F69": 2.25}}, {"state": "saddle 1", "is": "a saddle", "energy_eV": 0.49, "lengths_Å": {"Nb65–F69": 4.83, "Nb51–F69": 3.86, "Nb52–F69": 2.96, "Nb63–F69": 2.13}, "angles_deg": {"Nb51–F69–Nb65": 74, "Nb52–F69–Nb65": 41, "Nb63–F69–Nb65": 115}, "imaginary_wavenumber_per_cm": 104, "bonded_neighbours_Å": {"Nb51": "10 Nb at 2.71 to 3.42", "Nb52": "O66 2.14, 11 Nb at 2.83 to 3.46", "Nb63": "F69 2.13, F72 2.28, 10 Nb at 2.80 to 3.38", "Nb65": "F67 1.88, F68 2.00, O66 1.90, Nb53 2.59, Nb56 3.16, Nb49 3.18, Nb52 3.22", "F69": "Nb64 2.13, Nb63 2.13"}, "bader_charges_e": {"Nb51": -0.1, "Nb52": 0.36, "Nb63": 0.45, "Nb65": 1.67, "F69": -0.76}, "work_function_eV": 4.63, "dipole_e_Å": 0.06, "other_bonds_since_the_reactants": "Nb59–F69 parted"}, {"state": "intermediate 1", "is": "a minimum", "energy_eV": 0.33, "lengths_Å": {"Nb65–F69": 4.32, "Nb51–F69": 3.48, "Nb52–F69": 2.25, "Nb63–F69": 2.21}, "other_bonds_since_the_reactants": "Nb59–F69 parted"}, {"state": "saddle 2", "is": "a saddle", "energy_eV": 0.47, "lengths_Å": {"Nb65–F69": 4.21, "Nb51–F69": 2.81, "Nb52–F69": 2.19, "Nb63–F69": 2.16}, "angles_deg": {"Nb51–F69–Nb65": 95, "Nb52–F69–Nb65": 49, "Nb63–F69–Nb65": 149}, "imaginary_wavenumber_per_cm": 129, "bonded_neighbours_Å": {"Nb51": "10 Nb at 2.74 to 3.39", "Nb52": "F69 2.19, O66 2.22, 11 Nb at 2.78 to 3.44", "Nb63": "F69 2.16, F72 2.31, 10 Nb at 2.82 to 3.33", "Nb65": "F67 1.88, F68 2.00, O66 1.89, Nb53 2.59, Nb49 3.16, Nb56 3.17, Nb52 3.21", "F69": "Nb63 2.16, Nb52 2.19"}, "bader_charges_e": {"Nb51": -0.04, "Nb52": 0.52, "Nb63": 0.4, "Nb65": 1.68, "F69": -0.78}, "work_function_eV": 4.58, "dipole_e_Å": 0.09, "other_bonds_since_the_reactants": "Nb59–F69 and Nb64–F69 parted"}, {"state": "intermediate 2", "is": "a minimum", "energy_eV": 0.27, "lengths_Å": {"Nb65–F69": 4.19, "Nb51–F69": 2.19, "Nb52–F69": 2.27, "Nb63–F69": 2.27}, "bonded_neighbours_Å": {"Nb51": "F69 2.19, 10 Nb at 2.75 to 3.44", "Nb52": "O66 2.19, F69 2.27, 11 Nb at 2.73 to 3.52", "Nb63": "F69 2.27, F72 2.31, 10 Nb at 2.81 to 3.32", "Nb65": "F67 1.88, F68 2.00, O66 1.89, Nb53 2.60, Nb49 3.15, Nb56 3.17, Nb52 3.23", "F69": "Nb51 2.19, Nb52 2.27, Nb63 2.27"}, "bader_charges_e": {"Nb51": 0.17, "Nb52": 0.52, "Nb63": 0.38, "Nb65": 1.66, "F69": -0.79}, "work_function_eV": 4.58, "dipole_e_Å": 0.09, "other_bonds_since_the_reactants": "Nb59–F69 and Nb64–F69 parted"}, {"state": "saddle 3", "is": "a saddle", "energy_eV": 0.69, "lengths_Å": {"Nb65–F69": 2.67, "Nb51–F69": 2.19, "Nb52–F69": 2.19, "Nb63–F69": 3.14}, "angles_deg": {"Nb51–F69–Nb65": 138, "Nb52–F69–Nb65": 69, "Nb63–F69–Nb65": 129}, "imaginary_wavenumber_per_cm": 87, "bonded_neighbours_Å": {"Nb51": "F69 2.19, 10 Nb at 2.74 to 3.51", "Nb52": "F69 2.19, O66 2.22, 11 Nb at 2.63 to 3.39", "Nb63": "F72 2.27, 10 Nb at 2.74 to 3.32", "Nb65": "F67 1.88, F68 2.02, F69 2.67, O66 2.00, Nb52 2.78, Nb53 2.80, Nb56 3.10, Nb49 3.10", "F69": "Nb51 2.19, Nb52 2.19, Nb65 2.67"}, "bader_charges_e": {"Nb51": 0.19, "Nb52": 0.42, "Nb63": 0.21, "Nb65": 1.52, "F69": -0.79}, "work_function_eV": 4.59, "dipole_e_Å": 0.09, "other_bonds_since_the_reactants": "Nb64–O66 formed, and Nb59–F69 and Nb64–F69 parted"}, {"state": "the path's end", "is": "a minimum", "energy_eV": 0.65, "lengths_Å": {"Nb65–F69": 2.26, "Nb51–F69": 2.36, "Nb52–F69": 2.2, "Nb63–F69": 3.36}, "bonded_neighbours_Å": {"Nb51": "F69 2.36, 10 Nb at 2.76 to 3.52", "Nb52": "F69 2.20, O66 2.22, 11 Nb at 2.62 to 3.38", "Nb63": "F72 2.27, 10 Nb at 2.74 to 3.30", "Nb65": "F67 1.89, F68 2.03, F69 2.26, O66 2.05, Nb52 2.70, Nb53 2.87, Nb56 3.07, Nb49 3.15", "F69": "Nb52 2.20, Nb65 2.26, Nb51 2.36"}, "bader_charges_e": {"Nb51": 0.1, "Nb52": 0.39, "Nb63": 0.19, "Nb65": 1.57, "F69": -0.79}, "work_function_eV": 4.59, "dipole_e_Å": 0.09, "other_bonds_since_the_reactants": "Nb64–O66 formed, and Nb59–F69 and Nb64–F69 parted"}, {"state": "the surface after the step", "is": "a minimum", "bonded_neighbours_Å": {"Nb51": "F72 2.20, 10 Nb at 2.76 to 3.32", "Nb52": "10 Nb at 2.73 to 3.30", "Nb63": "F72 2.32, 10 Nb at 2.77 to 3.30"}, "bader_charges_e": {"Nb51": 0.17, "Nb52": -0.08, "Nb63": 0.1}, "work_function_eV": 4.5, "dipole_e_Å": 0.14}, {"state": "the leaving gas", "is": "a molecule of NbOF₃", "lengths_Å": {"Nb65–F69": 1.86}, "bonded_neighbours_Å": {"Nb65": "O66 1.69, F68 1.86, F69 1.86, F67 1.86", "F69": "Nb65 1.86"}, "bader_charges_e": {"Nb65": 2.81, "F69": -0.64}, "homo_lumo_gap_eV": {"r²SCAN+rVV10": 6.22}}]}, "structures": {"about": "Positions in Å of the reacting groups and the atoms that hold them, with the vacuum along +z. The minima and saddles are r²SCAN+rVV10's. The slab is periodic in its plane, so two bonded atoms may be printed a cell apart.", "the path's start": "Nb49 3.83 5.33 12.99; Nb51 5.74 -0.08 12.85; Nb52 4.71 2.62 12.95; Nb53 6.67 5.55 12.74; Nb56 7.63 2.78 13.10; Nb59 -0.06 0.02 12.93; Nb63 2.97 -0.07 12.98; Nb64 1.97 2.60 12.97; Nb65 6.05 4.64 15.09; O66 4.34 3.98 14.62; F67 6.34 5.94 16.43; F68 7.09 2.93 15.21; F69 1.41 0.88 14.30", "saddle 1": "Nb49 3.83 5.34 13.00; Nb51 5.74 -0.06 12.82; Nb52 4.78 2.67 12.97; Nb53 6.69 5.54 12.73; Nb56 7.64 2.77 13.08; Nb59 -0.13 0.03 12.77; Nb63 2.95 -0.05 13.02; Nb64 1.93 2.66 12.95; Nb65 6.13 4.67 15.10; O66 4.42 3.99 14.62; F67 6.39 5.99 16.42; F68 7.17 2.97 15.23; F69 2.61 1.41 14.54", "saddle 2": "Nb49 3.88 5.33 13.05; Nb51 5.76 -0.06 12.87; Nb52 4.75 2.70 13.03; Nb53 6.69 5.53 12.73; Nb56 7.66 2.75 13.09; Nb59 -0.05 0.02 12.81; Nb63 2.85 -0.04 12.99; Nb64 1.95 2.63 12.89; Nb65 6.18 4.68 15.12; O66 4.43 4.09 14.72; F67 6.51 5.99 16.43; F68 7.17 2.95 15.23; F69 3.81 1.27 14.40", "saddle 3": "Nb49 3.80 5.30 12.93; Nb51 5.78 -0.13 12.92; Nb52 4.78 2.55 12.72; Nb53 6.59 5.41 12.92; Nb56 7.76 2.75 13.13; Nb59 -0.05 0.05 12.84; Nb63 2.78 -0.04 12.93; Nb64 2.04 2.68 13.05; Nb65 5.58 3.87 15.03; O66 3.72 3.68 14.32; F67 5.76 5.24 16.31; F68 7.21 2.69 15.21; F69 5.18 1.30 14.47", "the path's end": "Nb49 3.81 5.29 12.95; Nb51 5.75 -0.10 12.93; Nb52 4.79 2.54 12.70; Nb53 6.58 5.40 12.93; Nb56 7.80 2.75 13.12; Nb59 -0.05 0.05 12.84; Nb63 2.79 -0.05 12.93; Nb64 2.04 2.67 13.05; Nb65 5.58 3.70 15.01; O66 3.67 3.64 14.28; F67 5.67 5.14 16.23; F68 7.35 2.73 15.22; F69 5.27 1.51 14.58"}, "run_times": ["search for an adatom's site with the learned potential PET-MAD and D3(BJ), 2 runs (72 atoms): 609 to 711 s each on 16 vCPUs (AMD EPYC).", "r²SCAN+rVV10 relaxation, with the learned potential PET-MAD choosing the steps, 15 runs (67 to 72 atoms): 176 to 673 s each on 16 vCPUs (AMD EPYC, AMD EPYC 9755, Intel Xeon).", "r²SCAN+rVV10 single point, with a search for lower electronic states, 23 runs (67 to 72 atoms): 968 to 5,710 s each on 16 vCPUs (AMD EPYC, AMD EPYC 9755, Intel Xeon, Intel Xeon 6975P-C).", "r²SCAN+rVV10 relaxations of a molecule in the DFT code, from several shapes and spins (5 atoms): 282 s on 8 vCPUs (AMD EPYC).", "starts for a second search with the learned potential PET-MAD and D3(BJ), 2 runs (72 atoms): 178 to 331 s each on 8 vCPUs (AMD EPYC, Intel Xeon).", "searches for saddles and their ends with a learned potential, and not DFT, 7 runs (72 atoms): 28 to 204 s each on one shared H100.", "single points on a second search's paths with the learned potential PET-MAD and D3(BJ), 2 runs (72 atoms): 53 to 107 s each on 4 vCPUs (AMD EPYC, Intel Xeon).", "search for the step's paths with the learned potential PET-MAD and D3(BJ), 2 runs (72 atoms): 966 to 1,907 s each on 16 vCPUs (AMD EPYC).", "r²SCAN+rVV10 search for saddles and their ends in the DFT code, with the learned potential PET-MAD choosing the steps, 2 runs (72 atoms): 5,329 to 30,694 s each on 16 vCPUs (AMD EPYC 9755, Intel Xeon).", "relaxations with the learned potential PET-MAD and D3(BJ) (67 atoms): 256 s on 8 vCPUs (AMD EPYC).", "r²SCAN+rVV10 relaxation of a molecule in the DFT code, with the learned potential PET-MAD choosing the steps, 2 runs (5 atoms): 28 to 45 s each on 8 vCPUs (Intel Xeon).", "r²SCAN+rVV10 single point of a molecule in the DFT code, with a search for lower electronic states, 2 runs (5 atoms): 49 to 140 s each on 8 vCPUs (AMD EPYC, Intel Xeon).", "rev-vdW-DF2 single point of a molecule in the DFT code, with a search for lower electronic states (5 atoms): 49 s on 8 vCPUs (AMD EPYC).", "RPBE single point of a molecule in the DFT code, with a search for lower electronic states (5 atoms): 24 s on 8 vCPUs (AMD EPYC).", "rev-vdW-DF2 single point, with a search for lower electronic states, 3 runs (72 atoms): 586 to 738 s each on 16 vCPUs (AMD EPYC 9755, Intel Xeon 6975P-C).", "RPBE single point, with a search for lower electronic states, 3 runs (72 atoms): 526 to 714 s each on 16 vCPUs (AMD EPYC 9755, Intel Xeon 6975P-C).", "rev-vdW-DF2 single points on 3 structures in the DFT code, with a search for lower electronic states (72 atoms): 1,106 s on 16 vCPUs (AMD EPYC 9R45).", "RPBE single points on 3 structures in the DFT code, with a search for lower electronic states (72 atoms): 1,306 s on 16 vCPUs (AMD EPYC).", "r²SCAN+rVV10 force constants by finite differences in the DFT code, 9 runs (67 to 72 atoms): 504 to 3,571 s each on 16 vCPUs (AMD EPYC, AMD EPYC 9755, Intel Xeon, Intel Xeon 6975P-C).", "r²SCAN+rVV10 force constants by finite differences in the DFT code (5 atoms): 192 s on 8 vCPUs (AMD EPYC).", "search for paths from an adatom's other sides with the learned potential PET-MAD and D3(BJ) (72 atoms): 777 s on 16 vCPUs (Intel Xeon).", "relaxations with a learned potential, and not DFT (72 atoms): 1 s on one shared H100.", "r²SCAN+rVV10 rough relaxation of a proposed saddle across its mode in the DFT code, with the learned potential PET-MAD choosing the steps, 4 runs (72 atoms): 210 to 239 s each on 16 vCPUs (AMD EPYC 9755).", "r²SCAN+rVV10 rough relaxation of a proposed minimum in the DFT code, with the learned potential PET-MAD choosing the steps, 3 runs (72 atoms): 195 to 519 s each on 16 vCPUs (AMD EPYC 9755).", "rev-vdW-DF2 single points on 5 structures in the DFT code, with a search for lower electronic states (72 atoms): 3,148 s on 16 vCPUs (AMD EPYC 9755).", "RPBE single points on 5 structures in the DFT code, with a search for lower electronic states (72 atoms): 3,394 s on 16 vCPUs (AMD EPYC 9755)."]}